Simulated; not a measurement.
{"property": "binding energies and charge levels of a defect pair", "host": "In₀.₅Ga₀.₅As, with In and Ga in alternate (001) planes (the real alloy is mostly random)", "formula": "InGaAs2", "space_group": "P-4m2", "defect": "S on a site of As next to Te on a site of As", "symbol": "S_As–Te_As", "method": "The defects' values and the gaps are calculated by DFT, and not measured. The main ones are the hybrid HSE06's, with r²SCAN's beside them where those were obtained. The program is the DFT code, a plane-wave PAW code, at 420 eV, with one mean-value k-point in each supercell. In every functional the cell is held at r²SCAN's lattice, and the host's sites and the distances between them are r²SCAN's. At each charge r²SCAN relaxed many starts in the small cell (sites, bonds made or broken, spins and random moves), and the best of those in the main cell. HSE06 then relaxed the best few at the charges that might be stable, with further starts where a carrier might settle on one atom. In the main cell the lowest states' energies add r²SCAN's change from that k-point to a 2×2×2 mesh. Charged cells have Kumagai and Oba's correction (Phys. Rev. B 89, 195205), by our own code, with the static permittivity. Band edges are the perfect crystal's in the same functional, a hybrid's from a coarse mesh plus r²SCAN's change to a fine one, and they aren't shifted to the measured gap. As a check of the size, r²SCAN's lowest structures were relaxed again in the large cell. There is no spin–orbit coupling, dispersion term or vibrational energy. Each run's spin is collinear and fixed. Open shells with no net spin were tried only on dangling bonds in a covalent crystal, or where some moments had turned over by themselves. Holes on separate anions were mostly tried only with parallel spins, so their net spin is undecided.", "known_error": "Against 60 measured levels of pairs, most of them in Si and none a deep one in an oxide, this method's HSE06 missed by 0.09 eV on average and by at most 0.42, so close levels or spins may be in the wrong order, and 14 of the 60 came out metastable or at or beyond a band's edge. Against 18 measured binding energies HSE06 missed by 0.21 eV on average and by at most 0.74, nearly always binding too strongly. Other functionals' values weren't checked against measurements. Levels in wide-gap oxides and nitrides are probably less sure, since they move with the share of exact exchange. The large cell moved about 95% of r²SCAN's levels and bindings by 0.09 eV or less, though it tends to move a layered host's further. Searching 61 defects again, with three times the random moves, found a lower state in HSE06 for 5 of them, by 0.2 to 0.5 eV, and at 7 of 183 stable charges.", "definitions": "The two parts are nearest neighbours of their kinds of site, and an interstitial lies beside its partner or on an atom beside it. A binding energy is the separate parts' energy less the pair's, so it's positive where they attract. At a fixed charge the parts share it in the cheapest way that their counted states allow, which may leave a hole (h⁺) or an electron (e⁻) to the crystal. At a given Fermi level each has its own stable charge, and electrons come and go at that level. A neutral defect is the lowest of its neutral state and its charged ones with their carriers given to the crystal, at the band's edge or self-trapped. Each charge has the lowest sites, shape and spin that were found for it, so a level may join states on unlike sites. Levels are thermodynamic. Stable charges, structures and unlabelled values are HSE06's. A level at or just beyond an edge is of a localised state, and may lie inside the real gap, above all where HSE06's is too narrow. Another functional's values are for the same charges, from its own valence band, and may lie outside its own gap. They're left out where no such state was obtained in it, or its lowest isn't counted. A state isn't counted if a carrier has over 30% of its weight spread on the far half of the atoms, so shallow, hydrogen-like levels are missing, and such a donor or acceptor shows as charged across the gap. Nor is one in which the host breaks down at an extreme charge, by joining its anions with more holes than the parts bring or by further atoms leaving their sites, though most that have a milder charge's shape do count, as do most pairs with v_O at +2. Such states weren't searched in full. A state's energy is its cell's less the perfect cell's, with its electrons exchanged at the valence band's top and no reservoir for its atoms. Its nearest atoms are in Å from its middle. An atom's moment is the spin in its share of the cell, which can be a neighbour's dangling bond's. A small v is a vacancy.", "notes_with_values_in_HSE06_unless_they_name_another_method": [], "band_gap_eV": {"HSE06": 0.63, "r2SCAN": 0.29}, "binding_energies": {"at_fixed_charge": [{"reaction": "S_As(+1) + Te_As(+1) → S_As–Te_As(+2)", "binding_eV": {"HSE06": -0.24, "r2SCAN": -0.24, "r2SCAN_in_the_large_cell": -0.24}}], "by_fermi_level_in_HSE06": [{"fermi_level": "the valence band's top", "reaction": "S_As(+1) + Te_As(+1) → S_As–Te_As(+2)", "binding_eV": {"HSE06": -0.24}}, {"fermi_level": "mid-gap", "reaction": "S_As(+1) + Te_As(+1) → S_As–Te_As(+2)", "binding_eV": {"HSE06": -0.24}}, {"fermi_level": "the conduction band's bottom", "reaction": "S_As(+1) + Te_As(+1) → S_As–Te_As(+2)", "binding_eV": {"HSE06": -0.24}}], "between_neutral_defects_in_HSE06": {"binding_eV": {"HSE06": -0.24}, "with_their_carriers_in_the_crystal": ["S_As–Te_As(+2)", "S_As(+1)", "Te_As(+1)"]}, "further_apart_in_r2SCAN": {"charge": 2, "about": "Some pairings beyond nearest neighbours, on the nearest pair's kinds of site, each relaxed once at its spin, with no search. A negative energy means that it's bound more strongly.", "pairings": [{"sites_apart_Å": 5.87, "energy_above_the_nearest_pair_eV": {"r2SCAN": -0.06}}, {"sites_apart_Å": 5.92, "energy_above_the_nearest_pair_eV": {"r2SCAN": -0.07}}, {"sites_apart_Å": 5.92, "energy_above_the_nearest_pair_eV": {"r2SCAN": -0.06}}]}}, "stable_charges_in_HSE06": [2], "charge_transition_levels": [], "parts_alone": {"S_As": {"stable_charges_in_HSE06": [1], "charge_transition_levels": []}, "Te_As": {"stable_charges_in_HSE06": [1], "charge_transition_levels": []}}, "states": [{"method": "HSE06, with r²SCAN's change to the finer mesh in its energy", "charge": 2, "stable_for_fermi_levels_eV": [0.0, 0.63], "net_spin_μB": 0, "structure": "One S lies on a 4-fold site of As, with 2 Ga at 2.44 to 2.54 Å and 2 In at 2.66 to 2.67 Å. One Te lies on a 4-fold site of As, with 2 Ga at 2.71 to 2.76 Å and 2 In at 2.84 to 2.85 Å. Those two atoms are 4.17 Å apart.", "energy_eV": {"HSE06": 1826.493}, "of_which_Kumagai_Oba_correction_eV": 0.339, "nearest_atoms": ["S -2.09 0.00 0.02", "Te 2.09 0.00 -0.02", "Ga -0.15 0.00 1.51", "Ga -4.20 0.00 1.42", "In -2.06 -2.11 -1.61", "In -2.06 2.11 -1.61", "Ga 4.39 0.00 1.51", "In 2.12 -2.27 -1.73", "In 2.12 2.27 -1.73"]}], "search": {"charges_tried": [0, 1, 2, 3, 4], "r2SCAN_relaxations_in_the_small_cell": 251, "r2SCAN_relaxations_in_the_main_cell": 16, "HSE06_relaxations": 2}, "host_crystal": {"lattice": "relaxed in r²SCAN", "primitive_cell_Å": ["4.1527 0.0000 0.0000", "0.0000 4.1527 0.0000", "0.0000 0.0000 5.9236"], "atoms_Å": ["In 0.0000 0.0000 0.0000", "Ga 2.0764 2.0764 2.9618", "As 0.0000 2.0764 1.5987", "As 2.0764 0.0000 4.3249"], "static_permittivity_in_r2SCAN_xx_yy_zz": [13.7, 13.7, 13.3], "supercells": {"small": {"atoms": 64, "nearest_image_Å": 11.7}, "main": {"atoms": 216, "nearest_image_Å": 17.6, "matrix": [[3, -3, 0], [3, 3, 0], [0, 0, 3]], "k_point": [0.23, -0.23, -0.25]}, "large": {"atoms": 408, "nearest_image_Å": 24.2}}}, "run_times": ["search of many r²SCAN relaxations, four at a time, in the small cell, 9 runs (64 atoms): 1,722 to 2,970 s each on 16 vCPUs (AMD EPYC).", "r²SCAN relaxation, in the main cell, 20 runs: 7 to 26 s each on one H100.", "HSE06 band edges, in the primitive cell (4 atoms): 13 s on 32 vCPUs (AMD EPYC).", "r²SCAN band edges, in the primitive cell, 2 runs (4 atoms): 5 to 14 s each on 32 vCPUs (AMD EPYC).", "HSE06 relaxation, in the main cell, 3 runs: 20 to 21 s each on one H100.", "r²SCAN single point, in the main cell on 2×2×2 k-points, 12 runs: 12 to 25 s each on one H100.", "r²SCAN single point, in the main cell, 2 runs: 6 s each on one H100.", "r²SCAN relaxation, in the large cell, 2 runs: 15 to 20 s each on one H100."]}